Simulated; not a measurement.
{"formula": "YVO4", "space_group": "I4_1/a", "property": "effective masses", "method": {"name": "r²SCAN without spin–orbit coupling or phonons, as the bare bands' conductivity masses, averaged over each edge's carriers at 300 K", "program": "The DFT code and BoltzTraP2 26.3.1"}, "notes": ["A carrier's mass is the harmonic mean over directions.", "The distance to the next band is the least at one k-point, among the states within 0.1 eV of the edge.", "The remaining notes are on the crystal's structure and ground state.", "A real form can lie above another if it is made at high pressure or temperature. DFT can also misrank two forms, as r²SCAN puts rutile above anatase, and hcp Co above bcc.", "In our tests on thirteen oxides of pentavalent V, the gap in r²SCAN was from 13% narrower than the measured one to 30% wider, and more often wider."], "caution": "Some of these results are doubtful; see the notes after them.", "values": {"electron_mass_mₑ": 3.8, "electron_masses_by_direction_mₑ": {"in the ab plane": 2.7, "along c": 21}, "electron_density_of_states_mass_mₑ": 4.9, "effective_density_of_conduction_states_at_300_K_per_cm3": 2.7e+20, "conduction_bottom_at": "Γ", "distance_to_the_next_conduction_band_eV": 0.0, "hole_mass_mₑ": 3.0, "hole_masses_by_direction_mₑ": {"in the ab plane": 2.3, "along c": 9.8}, "hole_density_of_states_mass_mₑ": 5.9, "effective_density_of_valence_states_at_300_K_per_cm3": 3.6e+20, "valence_top_at": "Γ", "distance_to_the_next_valence_band_eV": 0.0}, "structure": {"origin_choice": 2, "cell": {"a": 5.027, "c": 11.205}, "sites": [["Y", "4a", 0, 0.25, 0.125], ["V", "4b", 0, 0.25, 0.625], ["O", "16f", 0.1447, 0.0034, 0.2946]], "relaxed_in": "r²SCAN", "starting_structure": "a calculated one from the Materials Project"}, "ground_state": {"method": "r²SCAN", "program": "dft", "energy_above_hull_meV_per_atom": 23, "magnetic_order": "none"}, "notes_on_the_results": {"notes": ["Two bands meet at the valence top.", "The remaining notes are on the crystal's structure and ground state.", "The crystal lies 23 meV per atom above another structure of this formula, a measured one (COD 9009764) in space group I4_1/amd."], "on_the_method": {"known_error": "We have no test on bands as narrow as its electrons' and holes', whose masses depend strongly on the functional, and whose real carriers often hop as small polarons."}}, "run_times": {"this_property": ["r²SCAN single point with band energies (12 atoms, 75 k-points, bands at 67 k-points): 8 s on 4 vCPUs (AMD EPYC).", "r²SCAN single point with band energies, 4 runs (12 atoms, 75 k-points): from 5 s (bands at 288 k-points) to 6 s (bands at 320 k-points) on 16 vCPUs (AMD EPYC), summing to 22 s.", "BoltzTraP2, band interpolation and Boltzmann transport (12 atoms, 8 bands, 586 irreducible k-points): 9 s on 4 vCPUs (AMD EPYC).", "Together these used 7.0 vCPU-minutes."]}}